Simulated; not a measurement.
{"film": "amorphous SrTiO₃", "guest": "Ca", "method": "Plane-wave PAW DFT in our DFT code, at Γ, in fixed periodic cells with one added atom of the guest. Many starts were proposed by a learned potential, and r²SCAN found every structure here, with a cutoff of 330 eV, coarse grids and a held total spin. Energies are single points at those structures, with a free spin and the program's search for lower electronic states, in r²SCAN, r²SCAN+rVV10 and PBEsol at 570 eV, and in HSE06 and DD-PBE0 at 510 eV. (The cutoffs are smooth, and the program's warnings quote their upper ends, 10% higher.) Another method may prefer another site, spin or path than r²SCAN's. DD-PBE0 is PBE0 with 1/ε∞ of exact exchange, here 0.26. A full shell with a wide gap was tested for a magnetic state only in r²SCAN. There is no spin–orbit coupling, and no thermal or zero-point term. A cell's highest filled and lowest empty Kohn–Sham levels are given where they lie at the guest, shifted for its images, which can put them outside the gap.", "cells": "The film is modelled by 6 periodic cells, with no surface, which were chosen from 8 for a low energy and a wide gap. First the learned potential PET-MAD-S 1.6 quenched them from the melt at a median rate of about 60 K/ps, with springs to keep hot anions from pairing. r²SCAN, in an earlier build of our DFT code, then aged each by keeping whichever of over 100 local disturbances lowered it, and r²SCAN+rVV10 relaxed it to zero stress. This record uses 2 of them.", "check_against_measurements": "We found no measured energy of solution or charge level to check these against. Ten ions' bonds in silica, two silicate glasses and As₂Se₃ were a mean of 3.7% from those in X-ray absorption, and mostly too long, which missed our mark of 3%. The measured ions have compensating charges nearby, which these lack, and six are in a glass of another composition.", "known_errors": "Cells scatter by a median 0.14 eV, and in 10 trials another seed's first search moved the stablest energy by a mean of 0.15 eV (each about 6% of a typical one), and at worst by 0.65 eV. In cells four times as large, 9 energies at charge +1 moved by a mean of 0.02 eV (about 1%), 16 at +2 by 0.10 eV (2%), and 10 at higher charges by 0.25 eV (5%), and at worst by 0.53 eV. About a tenth of charged sites have a potential that is centred away from the guest, and can be further off. VASP's r²SCAN, at the same structures, differed from 21 energies of solution by a mean of 0.04 eV (1.5%). A search twice as hard found a site over 0.1 eV lower for 16 of 81 charges, and ended that much higher for 3. Real films have rarer and deeper sites, and other defects, than a few small cells do, and their density may differ.", "film_alone": {"atoms_in_a_cell": {"O": 63, "Sr": 21, "Ti": 21}, "density_g_per_cm3": 4.22, "r²SCAN_permittivity_at_Γ_as_a_median_of_three_cells": {"static": 15.32, "optical": 3.8}, "gap_at_Γ_eV": {"r²SCAN": 3.57, "r²SCAN+rVV10": 3.56, "PBEsol": 3.17, "HSE06": 4.8, "DD-PBE0": 5.67}}, "definitions": "An energy of solution is that of moving one atom from its own crystal (fcc Ca, relaxed in each semilocal method on a dense mesh), or from the vacuum, to the lowest site found in a cell. Any electrons go to or from the middle of that method's gap. A real contact sets another Fermi level, and each eV higher adds the charge × 1 eV, so a negative energy needn't mean that the metal dissolves. A charge is the whole cell's, and needn't be the guest's oxidation state. Its images are corrected by Kumagai and Oba's scheme. Charges from 0 to +2 were tried. A learned potential relaxed over 100 starts in a cell, in its voids and its bonds, and at each charge r²SCAN relaxed the lowest few and some others. In cell 1 r²SCAN also started from low sites found there for Ag, Au and Ir. In cell 2 r²SCAN also started from low sites found there for Rh, Au and Ir. The guest replaces no atom, so a slow reaction with the film could end lower. A charge has values only if r²SCAN leaves no loose electron, hole or spin in the film in at least half of the cells, though the film's own bonds may take up or give a pair of electrons. A level under 0 or over the gap lies in a band. Two of the film's atoms count as bonded up to 0.33 Å over their covalent radii's sum, unless both are Si, Ge, B or P and they share two or more N, O or C neighbours. A bond is listed as broken or made only if their distance also changes by over 0.5 Å, and a metal's contacts with metals, Si or Ge aren't listed.", "stablest_charge_at_mid-gap": {"r²SCAN": "+2", "r²SCAN+rVV10": "+2", "PBEsol": "+2", "HSE06": "+2", "DD-PBE0": "+2"}, "its_mean_energy_of_solution_eV": {"from_its_crystal": {"r²SCAN": -4.08, "r²SCAN+rVV10": -4.27, "PBEsol": -3.8}, "from_the_free_atom": {"r²SCAN": -6.19, "r²SCAN+rVV10": -6.51, "PBEsol": -5.9, "HSE06": -5.79, "DD-PBE0": -5.86}}, "methods_agree_on": {"the_sign_from_its_crystal": true, "the_sign_from_the_free_atom": true}, "by_charge": {"+2": {"mean_from_its_crystal_eV": {"r²SCAN": -4.08, "r²SCAN+rVV10": -4.27, "PBEsol": -3.8}, "mean_from_the_free_atom_eV": {"r²SCAN": -6.19, "r²SCAN+rVV10": -6.51, "PBEsol": -5.9, "HSE06": -5.79, "DD-PBE0": -5.86}, "r²SCAN_lowest_sites": {"cell 1": {"from_its_crystal_eV": -4.47, "charge_correction_in_that_eV": 0.37, "film's_bonds_changed": {"broken": {"Sr–O": 9}, "made": {"Sr–O": 7}}, "neighbours_Å": "O 2.27, O 2.28, O 2.32, O 2.40, O 2.45, O 2.66", "guest's_Bader_charge_e": 1.58, "cell's_moment_μB": 0, "atoms_within_3.6_Å_of_the_guest_xyz": "O -1.59 0.96 -1.31; O 2.25 -0.36 0.13; O 0.26 1.33 1.88; O 0.30 -0.56 -2.32; O -1.19 -1.05 1.86; O 0.65 -2.58 -0.14; Ti -0.39 0.10 3.03; Ti 2.33 -2.01 -0.63; Sr -1.42 -2.35 -1.67; Ti -1.14 0.60 -3.08"}, "cell 2": {"from_its_crystal_eV": -3.69, "charge_correction_in_that_eV": 0.45, "film's_bonds_changed": "none", "neighbours_Å": "O 2.21, O 2.22, O 2.26, O 2.29, O 2.38", "guest's_Bader_charge_e": 1.55, "cell's_moment_μB": 0, "atoms_within_3.6_Å_of_the_guest_xyz": "O 0.40 1.92 -1.01; O 0.02 0.67 2.12; O 1.35 -1.42 1.12; O -0.95 -1.12 -1.75; O -2.28 -0.16 0.66; Ti 1.65 -0.19 2.49; Ti -2.76 -0.66 -1.21; O 1.95 -1.43 -1.97; Ti -1.81 -0.12 2.61; Sr 0.56 0.63 -3.15; Sr 0.09 -3.26 -0.57; O -2.79 0.96 -1.82"}}}}, "charges_with_no_value": {"0": "In r²SCAN an electron lies in the film, away from the guest, in most or all of the cells.", "+1": "In r²SCAN an electron lies in the film, away from the guest, in most or all of the cells."}, "run_times": ["the guest's starting places, by geometry alone, 2 runs: 8 s each on 4 vCPUs (AMD EPYC 9755).", "relaxations with a learned potential, and not DFT, 12 runs (106 atoms): 3 to 15 s each on one shared H100.", "relaxations at each charge, in r²SCAN at the searches' cutoff, in our DFT code, 2 runs (106 atoms): 41 to 43 s each on one H100.", "relaxations at each charge, in r²SCAN at the searches' cutoff, in our DFT code, 2 runs (106 atoms): 196 to 449 s each on 4 vCPUs (AMD EPYC 9755).", "single points in r²SCAN, then r²SCAN+rVV10, then PBEsol, with the search for lower states, in our DFT code, 4 runs (105 to 106 atoms): 117 to 189 s each on 8 vCPUs (AMD EPYC, AMD EPYC 9755).", "single points in HSE06, then DD-PBE0, with the search for lower states, in our DFT code, 2 runs (105 atoms): 17 to 21 s each on one H200.", "relaxations of the film with the guest taken out, in r²SCAN at the searches' cutoff, in our DFT code, 2 runs (105 atoms): 70 to 123 s each on 4 vCPUs (AMD EPYC 9755).", "single points in r²SCAN, with the search for lower states, in our DFT code (105 atoms): 104 s on 8 vCPUs (AMD EPYC 9755).", "single points in HSE06, then DD-PBE0, with the search for lower states, in our DFT code, 2 runs (106 atoms): 16 to 27 s each on one H100.", "the free atom in r²SCAN, in our DFT code (1 atoms): 54 s on 8 vCPUs (AMD EPYC).", "the free atom in r²SCAN+rVV10, in our DFT code (1 atoms): 56 s on 8 vCPUs (AMD EPYC).", "the free atom in PBEsol, in our DFT code (1 atoms): 7 s on 8 vCPUs (AMD EPYC).", "the free atom in HSE06, in our DFT code (1 atoms): 33 s on 8 vCPUs (AMD EPYC).", "the free atom in DD-PBE0, in our DFT code (1 atoms): 80 s on 8 vCPUs (Intel Xeon).", "the guest's own crystal, relaxed in r²SCAN, in our DFT code (1 atoms): 35 s on 8 vCPUs (AMD EPYC).", "the guest's own crystal, relaxed in r²SCAN+rVV10, in our DFT code (1 atoms): 47 s on 8 vCPUs (AMD EPYC).", "the guest's own crystal, relaxed in PBEsol, in our DFT code (1 atoms): 14 s on 8 vCPUs (AMD EPYC)."]}